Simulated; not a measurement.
{"formula": "BaHfAu2Ga2", "space_group": "P-6m2", "property": "plasma frequency and Fermi velocity", "method": {"name": "r²SCAN", "program": "The DFT code and BoltzTraP2 26.3.1", "known_error": "In our tests on 28 metals, its plasma frequencies missed the measured ones by 13% in the median and were mostly too high, most of all in the magnets Fe and FeSn, at 1.7 and 2.6 times the measured."}, "notes": ["BoltzTraP2 interpolated the bands from 765 irreducible k-points. The sums over the Fermi surface are at 300 K, without spin–orbit coupling. The plasma frequency is Drude's, unscreened. All electrons are taken to have one mean free path λ, which isn't calculated. Correlations that make electrons heavier are left out."], "values": {"plasma_frequency_eV": 3.24, "rms_fermi_velocity_1e5_m_per_s": 4.06, "resistivity_times_mean_free_path_1e-16_ohm_m2": 25.1, "lowest_plasma_frequency_eV": 1.89, "highest_plasma_frequency_eV": 3.74, "resistivity_times_mean_free_path_along_best_axis_1e-16_ohm_m2": 22.1, "resistivity_times_mean_free_path_along_worst_axis_1e-16_ohm_m2": 34.3}, "structure": {"cell": {"a": 4.476, "c": 7.895}, "sites": [["Ba", "1a", 0, 0, 0], ["Hf", "1b", 0, 0, 0.5], ["Au", "2h", "1/3", "2/3", 0.3103], ["Ga", "2i", "2/3", "1/3", 0.3239]], "relaxed_in": "r²SCAN", "starting_structure": "a calculated one, made by putting other elements into a structure from the Materials Project or the Crystallography Open Database and relaxing it with the learned potential PET-OMat"}, "ground_state": {"method": "r²SCAN", "program": "dft", "energy_above_hull_meV_per_atom": 0, "magnetic_order": "none"}, "notes_on_the_results": {"notes": ["The plasma frequency is 3.74 eV in the ab plane and 1.89 along c, with a root mean square of 3.24. On their own k-mesh, these sums have 0.56 states per eV and atom at the Fermi level.", "The resistivity times λ is 22.1 × 10⁻¹⁶ Ω m² in the ab plane and 34.3 along c, with a harmonic mean of 25.1."]}, "run_times": {"this_property": ["r²SCAN single point with band energies, 2 runs (6 atoms, 405 k-points): 20 s (bands at 64 k-points) and 29 s (bands at 135 k-points) on 4 vCPUs (AMD EPYC).", "r²SCAN single point with band energies, 5 runs (6 atoms, 405 k-points): from 10 s (bands at 336 k-points) to 23 s (bands at 320 k-points) on 16 vCPUs (AMD EPYC), summing to 89 s.", "BoltzTraP2, band interpolation and Boltzmann transport, 4 runs (6 atoms, 4 bands): from 6 s (64 irreducible k-points) to 11 s (765 irreducible k-points) on 4 vCPUs (Intel Xeon), summing to 32 s.", "Together these used 29 vCPU-minutes."]}}